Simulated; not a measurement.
{"formula": "Ag2F", "space_group": "P-3m1", "property": "pair of antisites", "of": {"defect": "Ag and F on each other's sites", "charge": 0}, "method": {"name": "r²SCAN supercell, relaxed in a fixed cell", "program": "dft", "known_error": "It wasn't checked against measurement; in our tests larger cells changed it by up to 0.52 eV, and may change it by more where the two atoms aren't neighbours or leave their sites."}, "notes": ["Two nearby atoms of unlike elements, from among Ag and F, were exchanged in a supercell of 48 atoms that repeats every 9.8 Å, and all atoms were relaxed in the fixed cell."], "caution": "Some of these results are doubtful; see the notes after them.", "values": {"energy_to_exchange_two_nearby_atoms_eV": 1.5}, "structure": {"cell": {"a": 2.995, "c": 5.723}, "sites": [["Ag", "2d", "1/3", "2/3", 0.3068], ["F", "1a", 0, 0, 0]], "relaxed_in": "r²SCAN", "starting_structure": "a measured one from the Crystallography Open Database"}, "ground_state": {"method": "r²SCAN", "program": "dft", "energy_above_hull_meV_per_atom": 0, "magnetic_order": "none"}, "notes_on_the_results": {"notes": ["The pair is Ag–F (2.46 Å), whose exchange takes 1.50 eV.", "The mean distance to the atoms that were nearest to each site goes from 2.46 to 2.77 Å with F on Ag's site (1 Ag and 2 F, which end at 2.28 to 3.05 Å) and from 2.46 to 2.78 Å with Ag on F's site (1 F and 5 Ag, which end at 2.28 to 3.31 Å). Those atoms are each site's nearest before the swap, and needn't be so afterwards. The distances that shorten by 0.4 Å or more, to under 3.6 Å, are 1 Ag–F from 2.81 to 2.29 Å, 3 Ag–Ag from 3.88 to 3.34 Å, 2 Ag–F from 2.99 to 2.40 Å, 1 Ag–F from 4.10 to 3.59 Å and 2 F–F from 4.33 to 3.41 Å. In all, 1 F and 1 Ag move by 0.9 to 1.1 Å.", "A learned potential (PET-OMat) gave DFT its first guess, and found no other low minimum by pushing the atoms around this pair, leaving aside any in which it goes back. The relaxation kept any symmetry that the pair has, which may be all that stops its atoms from going back."]}, "run_times": {"this_property": ["The learned potential PET-OMat, relaxations of a supercell with an antisite pair (48 atoms, 1 defect position): 42 s on 16 vCPUs (AMD EPYC).", "r²SCAN relaxation in a fixed cell, 2 runs (48 atoms, 3×3×3 k-mesh): 49 s (4 steps) and 60 s (5 steps) on 16 vCPUs (AMD EPYC).", "r²SCAN single point, 3 runs (48 atoms): from 79 s (3×3×3 k-mesh, spin-polarised) to 3.6 min (6×6×6 k-mesh) on 16 vCPUs (AMD EPYC), summing to 6.3 min.", "r²SCAN single point, 2 runs (3 atoms): 7 s (432 k-points) and 22 s (3,456 k-points) on 4 vCPUs (AMD EPYC).", "Together these used 2.4 vCPU-hours.", "Its runs, timed or not, include those on the perfect crystal."]}}